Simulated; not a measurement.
{"formula": "Cs4Mg3H10", "space_group": "Cmce", "property": "elastic stiffness", "method": {"name": "r²SCAN, from the stresses under strains of about 1% with the atoms relaxed, at 0 K", "program": "dft", "known_error": "In our tests of r²SCAN on semiconductors and insulators without moments, the bulk modulus was typically 6% from the measured one (167 crystals), and the shear modulus 4%, mostly too high (57)."}, "notes": ["The constants are the independent ones, in Voigt's notation, with x along a and y in the plane of a and b.", "The first three moduli are a polycrystal's, as Hill's means of Reuss's and Voigt's bounds, and they give the sound speeds and the Debye temperature. The hydrostatic bulk modulus is a single crystal's, in the limit of zero pressure. The minimum conductivity is Cahill's estimate of what vibrations alone would carry in the same solid fully disordered, at high temperature, and isn't the crystal's.", "An elastically stable crystal can still have unstable vibrations.", "The remaining notes are on the crystal's structure and ground state.", "The measured crystal that matches it was made under high pressure, and may be only metastable at normal pressure.", "The gap in r²SCAN is typically 20 to 30% too narrow, by our tests."], "structure": {"cell": {"a": 6.236, "b": 14.729, "c": 13.708}, "sites": [["Cs", "8f", 0, 0.0464, 0.3609], ["Cs", "8f", 0, 0.2459, 0.1056], ["Mg", "4a", 0, 0, 0], ["Mg", "8f", 0, 0.1168, 0.8441], ["H", "8e", 0.25, 0.3918, 0.25], ["H", "8f", 0, 0.0235, 0.1416], ["H", "8f", 0, 0.2448, 0.8535], ["H", "16g", 0.2056, 0.0945, 0.9603]], "relaxed_in": "r²SCAN", "starting_structure": "a calculated one from the Materials Project"}, "values": {"bulk_modulus_GPa": 20.6, "shear_modulus_GPa": 14.6, "young_modulus_GPa": 35.4, "poisson_ratio": 0.21, "elastically_stable": true, "elastic_constants_GPa": {"C11": 43.8, "C12": 10.5, "C13": 7.4, "C22": 39.2, "C23": 11.4, "C33": 44.0, "C44": 15.1, "C55": 14.3, "C66": 11.8}, "density_g_per_cm3": 3.24, "hydrostatic_bulk_modulus_GPa": 20.6, "bulk_modulus_bounds_GPa": [20.6, 20.6], "shear_modulus_bounds_GPa": [14.5, 14.8], "universal_anisotropy_index": 0.1, "bulk_over_shear_modulus": 1.41, "young_moduli_along_x_y_z_GPa": [40.5, 34.5, 40.2], "linear_compressibilities_along_x_y_z_per_TPa": [16.2, 16.6, 15.7], "longitudinal_sound_speed_km_per_s": 3.52, "transverse_sound_speed_km_per_s": 2.12, "mean_sound_speed_km_per_s": 2.35, "debye_temperature_K": 264, "minimum_lattice_thermal_conductivity_W_per_m_K": 0.62}, "ground_state": {"method": "r²SCAN", "program": "dft", "energy_above_hull_meV_per_atom": 0, "magnetic_order": "none"}, "run_times": {"this_property": ["r²SCAN relaxation in a fixed cell for the elastic constants, 7 runs (34 atoms, 40 k-points): from 10 s (1 step) to 24 s (4 steps) on 16 vCPUs (AMD EPYC), summing to 2.1 min."]}}